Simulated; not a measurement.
{"formula": "GaSnF5", "space_group": "Immm", "property": "elastic stiffness", "method": {"name": "r²SCAN, from the stresses under strains of about 1% with the atoms relaxed, at 0 K", "program": "dft", "known_error": "In our tests of r²SCAN on semiconductors and insulators without moments, the bulk modulus was typically 6% from the measured one (167 crystals), and the shear modulus 4%, mostly too high (57)."}, "notes": ["The constants are the independent ones, in Voigt's notation, with x along a and y in the plane of a and b.", "The first three moduli are a polycrystal's, as Hill's means of Reuss's and Voigt's bounds, and they give the sound speeds and the Debye temperature. The hydrostatic bulk modulus is a single crystal's, in the limit of zero pressure. The minimum conductivity is Cahill's estimate of what vibrations alone would carry in the same solid fully disordered, at high temperature, and isn't the crystal's.", "An elastically stable crystal can still have unstable vibrations.", "The values leave out spin–orbit coupling.", "The remaining notes are on the crystal's structure and ground state.", "The gap of a halide in r²SCAN is typically 25 to 35% too narrow, by our tests."], "caution": "Some of these results are doubtful; see the notes after them.", "values": {"bulk_modulus_GPa": 79.4, "shear_modulus_GPa": 21.3, "young_modulus_GPa": 58.7, "poisson_ratio": 0.38, "elastically_stable": true, "elastic_constants_GPa": {"C11": 166, "C12": 75.8, "C13": 25.1, "C22": 100, "C23": 24.7, "C33": 223, "C44": 6.9, "C55": 3.1, "C66": 36.5}, "density_g_per_cm3": 4.28, "hydrostatic_bulk_modulus_GPa": 76.7, "bulk_modulus_bounds_GPa": [76.7, 82.2], "shear_modulus_bounds_GPa": [9.1, 33.5], "universal_anisotropy_index": 13, "bulk_over_shear_modulus": 3.73, "young_moduli_along_x_y_z_GPa": [108, 65.0, 216], "linear_compressibilities_along_x_y_z_per_TPa": [2.05, 7.57, 3.42], "longitudinal_sound_speed_km_per_s": 5.02, "transverse_sound_speed_km_per_s": 2.23, "mean_sound_speed_km_per_s": 2.52, "debye_temperature_K": 299, "minimum_lattice_thermal_conductivity_W_per_m_K": 0.84}, "structure": {"cell": {"a": 3.898, "b": 6.781, "c": 8.317}, "sites": [["Ga", "2a", 0, 0, 0], ["Sn", "2c", 0.5, 0.5, 0], ["F", "2b", 0, 0.5, 0.5], ["F", "4g", 0, 0.2814, 0], ["F", "4i", 0, 0, 0.2223]], "relaxed_in": "r²SCAN", "starting_structure": "a calculated one from the Alexandria database"}, "ground_state": {"method": "r²SCAN", "program": "dft", "energy_above_hull_meV_per_atom": 73, "magnetic_order": "none"}, "notes_on_the_results": {"notes": ["The crystal is so anisotropic that its polycrystal's shear modulus, and what follows from that, is only a rough guide.", "The remaining notes are on the crystal's structure and ground state.", "Another structure of this formula, one from Alexandria in space group C2/c, lies 52 meV per atom below the crystal."]}, "run_times": {"this_property": ["r²SCAN relaxation in a fixed cell for the elastic constants, 6 runs (7 atoms, 192 k-points): from 5 s to 9 s (both of those: 4 steps) on 16 vCPUs, summing to 44 s.", "r²SCAN relaxation in a fixed cell for the elastic constants (7 atoms, 192 k-points, 1 step): 7 s on 4 vCPUs (AMD EPYC).", "Together these used 12 vCPU-minutes."]}}